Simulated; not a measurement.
{"formula": "Al2O3", "space_group": "C2/m", "property": "infrared spectrum", "method": {"name": "r²SCAN, from the harmonic vibrations at Γ and the Born charges", "program": "dft", "known_error": "In our tests of r²SCAN on 200 measured infrared and Raman lines of 41 crystals, half of the frequencies were within 1.6% and nine in ten within 7%, soft ones worst, but no intensity was compared with a measurement."}, "notes": ["By symmetry, the optical modes are 10Ag + 5Bg, seen in Raman spectra alone; and 4Au + 8Bu, seen in infrared spectra alone.", "Only a few kinds of bond are examined in naming a mode's motion, so it may also stretch others.", "The lines are at their harmonic, transverse frequencies. Stability away from Γ wasn't calculated. Intensities are areas, averaged over directions and for a mole of the formula as it's written. A relative one has the largest as 100, and is null where symmetry forbids the line. Brackets give the direction of the field that is absorbed. Only the main shares of the kinetic energy are given.", "The remaining notes are on the crystal's structure and ground state.", "A crystal with this formula and space group has been made, but this one began from another, predicted structure, and needn't have the same arrangement of atoms.", "The gap in r²SCAN is typically 20 to 30% too narrow, by our tests."], "structure": {"cell": {"a": 9.738, "b": 3.261, "c": 7.147, "beta": 104.64}, "sites": [["Al", "4i", 0.115, 0, 0.4313], ["Al", "4i", 0.238, 0, 0.8433], ["O", "4i", 0.0734, 0, 0.6664], ["O", "4i", 0.1923, 0, 0.0869], ["O", "4i", 0.3242, 0, 0.6234]], "relaxed_in": "r²SCAN", "starting_structure": "a calculated one from the Alexandria database"}, "values": {"infrared_active_lines": 12, "strongest_line_cm-1": 486, "its_intensity_km_per_mol": 1088, "total_intensity_km_per_mol": 3577, "highest_polar_longitudinal_frequency_cm-1": 970, "lines": [{"frequency_cm-1": 173, "symmetry": "Ag", "relative_intensity": null, "raman_active": true, "kinetic_energy": "Al 58%, O 42%"}, {"frequency_cm-1": 185, "symmetry": "Bu (⊥ b)", "relative_intensity": 10, "raman_active": false, "kinetic_energy": "O 83%, Al 17%"}, {"frequency_cm-1": 224, "symmetry": "Bg", "relative_intensity": null, "raman_active": true, "kinetic_energy": "O 97%"}, {"frequency_cm-1": 245, "symmetry": "Au (∥ b)", "relative_intensity": 0, "raman_active": false, "kinetic_energy": "Al 62%, O 38%"}, {"frequency_cm-1": 295, "symmetry": "Bu (⊥ b)", "relative_intensity": 19, "raman_active": false, "kinetic_energy": "Al 56%, O 44%"}, {"frequency_cm-1": 297, "symmetry": "Ag", "relative_intensity": null, "raman_active": true, "kinetic_energy": "Al 72%, O 28%"}, {"frequency_cm-1": 305, "symmetry": "Bg", "relative_intensity": null, "raman_active": true, "kinetic_energy": "Al 78%, O 22%"}, {"frequency_cm-1": 329, "symmetry": "Au (∥ b)", "relative_intensity": 9, "raman_active": false, "kinetic_energy": "O 83%, Al 17%"}, {"frequency_cm-1": 360, "symmetry": "Ag", "relative_intensity": null, "raman_active": true, "kinetic_energy": "O 70%, Al 30%"}, {"frequency_cm-1": 387, "symmetry": "Bu (⊥ b)", "relative_intensity": 13, "raman_active": false, "kinetic_energy": "O 54%, Al 46%"}, {"frequency_cm-1": 389, "symmetry": "Bg", "relative_intensity": null, "raman_active": true, "kinetic_energy": "Al 77%, O 23%"}, {"frequency_cm-1": 435, "symmetry": "Ag", "relative_intensity": null, "raman_active": true, "kinetic_energy": "Al 50%, O 50%"}, {"frequency_cm-1": 486, "symmetry": "Bu (⊥ b)", "relative_intensity": 100, "raman_active": false, "kinetic_energy": "O 52%, Al 48%", "motion": "stretches Al–O"}, {"frequency_cm-1": 491, "symmetry": "Ag", "relative_intensity": null, "raman_active": true, "kinetic_energy": "O 81%, Al 19%"}, {"frequency_cm-1": 550, "symmetry": "Ag", "relative_intensity": null, "raman_active": true, "kinetic_energy": "O 50%, Al 50%"}, {"frequency_cm-1": 582, "symmetry": "Bu (⊥ b)", "relative_intensity": 1, "raman_active": false, "kinetic_energy": "O 56%, Al 44%"}, {"frequency_cm-1": 593, "symmetry": "Ag", "relative_intensity": null, "raman_active": true, "kinetic_energy": "O 91%"}, {"frequency_cm-1": 614, "symmetry": "Bu (⊥ b)", "relative_intensity": 26, "raman_active": false, "kinetic_energy": "O 79%, Al 21%", "motion": "stretches Al–O"}, {"frequency_cm-1": 625, "symmetry": "Ag", "relative_intensity": null, "raman_active": true, "kinetic_energy": "O 50%, Al 50%"}, {"frequency_cm-1": 687, "symmetry": "Ag", "relative_intensity": null, "raman_active": true, "kinetic_energy": "O 53%, Al 47%"}, {"frequency_cm-1": 725, "symmetry": "Bu (⊥ b)", "relative_intensity": 10, "raman_active": false, "kinetic_energy": "O 53%, Al 47%", "motion": "stretches Al–O"}, {"frequency_cm-1": 727, "symmetry": "Au (∥ b)", "relative_intensity": 70, "raman_active": false, "kinetic_energy": "O 66%, Al 34%", "motion": "stretches Al–O"}, {"frequency_cm-1": 772, "symmetry": "Au (∥ b)", "relative_intensity": 27, "raman_active": false, "kinetic_energy": "O 67%, Al 33%", "motion": "stretches Al–O"}, {"frequency_cm-1": 775, "symmetry": "Bg", "relative_intensity": null, "raman_active": true, "kinetic_energy": "O 79%, Al 21%", "motion": "stretches Al–O"}, {"frequency_cm-1": 830, "symmetry": "Bu (⊥ b)", "relative_intensity": 41, "raman_active": false, "kinetic_energy": "O 85%", "motion": "stretches Al–O"}, {"frequency_cm-1": 840, "symmetry": "Bg", "relative_intensity": null, "raman_active": true, "kinetic_energy": "O 79%, Al 21%", "motion": "stretches Al–O"}, {"frequency_cm-1": 927, "symmetry": "Ag", "relative_intensity": null, "raman_active": true, "kinetic_energy": "O 84%, Al 16%", "motion": "stretches Al–O"}]}, "ground_state": {"method": "r²SCAN", "program": "dft", "energy_above_hull_meV_per_atom": 88, "magnetic_order": "none"}, "notes_on_the_results": {"notes": ["The Born charges, as means over directions and each element's atoms, are 2.74 for Al and −1.83 for O. A line's dipole needn't follow from the mean Born charges, since their principal values run from 2.15 to 3.19 for Al and from −2.38 to −1.12 for O.", "The remaining notes are on the crystal's structure and ground state.", "The crystal lies 88 meV per atom above another structure of this formula, a measured one (COD 2300448) in space group R-3c."]}, "run_times": {"this_property": ["r²SCAN DFPT Γ-point phonons, permittivity and Born charges with their ground state (10 atoms, 108 k-points, further k-points of its own for the field's response): 14 s on 16 vCPUs (AMD EPYC)."]}}